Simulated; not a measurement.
{"formula": "Ba3CuAu2", "space_group": "Pnma", "property": "plasma frequency and Fermi velocity", "method": {"name": "r²SCAN", "program": "The DFT code and BoltzTraP2 26.3.1", "known_error": "In our tests on 28 metals, its plasma frequencies missed the measured ones by 13% in the median and were mostly too high, most of all in the magnets Fe and FeSn, at 1.7 and 2.6 times the measured."}, "notes": ["BoltzTraP2 interpolated the bands from 854 irreducible k-points. The sums over the Fermi surface are at 300 K, without spin–orbit coupling. The plasma frequency is Drude's, unscreened. All electrons are taken to have one mean free path λ, which isn't calculated. Correlations that make electrons heavier are left out."], "values": {"plasma_frequency_eV": 1.93, "rms_fermi_velocity_1e5_m_per_s": 2.52, "resistivity_times_mean_free_path_1e-16_ohm_m2": 36.0, "lowest_plasma_frequency_eV": 1.51, "highest_plasma_frequency_eV": 2.4, "resistivity_times_mean_free_path_along_best_axis_1e-16_ohm_m2": 26.3, "resistivity_times_mean_free_path_along_worst_axis_1e-16_ohm_m2": 54.5}, "structure": {"cell": {"a": 13.121, "b": 4.604, "c": 13.304}, "sites": [["Ba", "4c", 0.0603, 0.25, 0.1266], ["Ba", "4c", 0.2113, 0.25, 0.8078], ["Ba", "4c", 0.3813, 0.25, 0.0602], ["Cu", "4c", 0.1251, 0.25, 0.3726], ["Au", "4c", 0.3008, 0.25, 0.4877], ["Au", "4c", 0.467, 0.25, 0.8179]], "relaxed_in": "r²SCAN", "starting_structure": "a calculated one from the Alexandria database"}, "ground_state": {"method": "r²SCAN", "program": "dft", "energy_above_hull_meV_per_atom": 21, "magnetic_order": "none"}, "notes_on_the_results": {"notes": ["The plasma frequency is 2.40 eV along b, 1.78 along c and 1.51 along a, with a root mean square of 1.93. On their own k-mesh, these sums have 0.75 states per eV and atom at the Fermi level.", "The resistivity times λ is 26.3 × 10⁻¹⁶ Ω m² along b, 37.2 along c and 54.5 along a, with a harmonic mean of 36.0."]}, "run_times": {"this_property": ["r²SCAN single point with band energies, 10 runs (24 atoms, 81 k-points): from 54 s (bands at 24 k-points) to 5.8 min (bands at 427 k-points) on 16 vCPUs, summing to 24 min.", "BoltzTraP2, band interpolation and Boltzmann transport, 5 runs (24 atoms): from 2 s (16 bands, 24 irreducible k-points) to 6 s (16 bands, 854 irreducible k-points) on 4 vCPUs (AMD EPYC), summing to 16 s.", "Together these used 6.3 vCPU-hours."]}}